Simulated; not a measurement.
{"title": "A matched pair for the selective deposition of Ru: Ru(dmbd)(CO)₃, with Si(nPr)(OMe)₃ as the inhibitor, on Ru(0001) and on SiOCH", "precursor": "Ru(dmbd)(CO)₃ [tricarbonyl(2,3-dimethylbutadiene)ruthenium]", "inhibitor": "Si(nPr)(OMe)₃ [trimethoxy(propyl)silane]", "co-reactant": "H₂ [hydrogen]", "series": ["Selective deposition: each precursor, after Si(nPr)(OMe)₃ [trimethoxy(propyl)silane], on two surfaces. The first is bare Ru(0001), and the second is methylated amorphous SiO₂ (a model of SiOCH), with 2.8 Si–CH₃ and 1.4 OH per nm²", "Selective deposition: Ru(dmbd)(CO)₃ [tricarbonyl(2,3-dimethylbutadiene)ruthenium], after each inhibitor, on two surfaces. The first is bare Ru(0001), and the second is methylated amorphous SiO₂ (a model of SiOCH), with 2.8 Si–CH₃ and 1.4 OH per nm²"], "method": "Plane-wave PAW DFT, on periodic slabs. Learned potentials quenched any glass and proposed the poses and paths, and r²SCAN+rVV10 refined the lowest, so it gives the structures, bond lengths and charges. The other functionals' energies are single points on those structures, with hybrids only where the slab has a gap. A lower pose or path may exist, and only a few sorts of first reaction were searched. On a layer those were up to three sorts at what is left of the surface, and one attack on the inhibitor.", "known_errors": "Such calculations failed our test of whether they predict a measured selectivity. A kinetic rule, which we fixed beforehand, turned their energies into a call of growth on one surface, on the other, or with no selectivity. It was right for 22 of 50 published cases (44%), where always saying “no selectivity” is right for 25. Of the 25 selective cases it got 6 and had 3 backwards, and it called 9 of the other 25 selective. Where all the functionals agreed it was right for 19 of 38. On 24 further cases it got 11, as does that same guess. This tests the slabs, the energies and that rule together, and says nothing of any one energy's accuracy. The simpler comparisons of rates that are given here weren't tested themselves, and neither they nor the methods' agreement should be read as a forecast of whether or where a film grows. Each surface is one small, ideal patch, which is taken to stay as it is. A rate is that of the most reactive site that was found, however scarce, so a face with few such sites can seem as reactive as one with many. Steps, grain boundaries, dirt, later reactions, the precursor's decomposition in the gas and the growth of nuclei are left out, so a ratio of first steps' rates isn't a film's selectivity. This method's transition states missed our check against measurements: r²SCAN+rVV10 put 18 of 19, mostly of small molecules on silicon and metals, lower against the gas than experiments do, and was off by 0.38 eV on average (76% of their mean size, or 3.7 decades in a rate at 250 °C), and rev-vdW-DF2 by 0.30 eV (59%). A second check judged r²SCAN+rVV10's mean errors by pass marks that we fixed beforehand. Its measurements are mostly of small molecules, and its desorptions mostly of weakly bound ones, near 200 K. The 55 free-energy barriers to desorption from metals were 22% off, mostly too high, which passes, but is no better than guessing one value for all (rev-vdW-DF2 was 30% off, mostly too low, and misses). Without Au and Ag r²SCAN+rVV10's error is 32%, which would miss. The 31 on bare oxides and graphite were 18% off, which passes (rev-vdW-DF2 was 29% off, and misses). The 20 prefactors of desorption were 1.5 decades off, mostly too high, which only just passes, but is no better than guessing one value for all. The 16 free-energy barriers to a first reaction on metals were 26% off, mostly too low, which misses (rev-vdW-DF2 was 26% off, mostly too low, and misses). The 14 free-energy barriers to a layer's decomposition on metals were 51% off, mostly too high, which misses, and is no better than guessing one value for all (rev-vdW-DF2 was 50% off, and misses). The worst was four times too high, in a perfect layer that left its fragments no free site, and 3 more layers gave no value. The 10 chances that a precursor reacts at a collision were 4.2 decades off, too high in 8, which misses, and is no better than guessing one value for all (rev-vdW-DF2 was 4.0 decades off, too high in 8, and misses). About half of those references are our estimates from the dose that saturates a face, whereas the calculation is for its best site. The 12 chances that H₂ or CH₄ reacts at a collision with a metal were 1.6 decades off, too high in 12, which passes (rev-vdW-DF2 was 1.0 decades off, too high in 10, and passes). The 43 full layers' densities were 27% off, which misses. On metals the outcome was right for 42 of 43 molecules that react on heating, and 18 of 27 that leave whole, which misses. Another 5 of its slowest cases hadn't ended. No rate was checked for a precursor of Mo, Ru or Hf, on a native oxide, or for any precursor on a layer. The SiOCH slab may not be in its lowest form. ", "definitions": "Energies are electronic ones, in eV, with no zero-point term. A binding energy, a top and a reaction energy count from the surface and the molecule apart, and are negative where they lie lower. A reaction's top is its highest saddle, or what stands in for one, and its products may lie higher still. Its barrier is that top above the whole molecule's bound state, as it's given. No barrier was searched between that state and the gas or a path's start, so the desorption barrier is taken as the binding's size. A reaction's values are those of the site where its path was followed, and its product may lie lower at another. A table of the fastest reaction's rates takes each method's own fastest at each temperature. But on a layer each reaction's way in from the gas was followed too, and gives the top where it's the harder step. A layer's loss counts from the intact layer, with any co-reactant apart. It's that of one of the better-held molecules, so a weaker one may go sooner, and the last ones later. A method that has no value for it is given r²SCAN+rVV10's in the fates. Those and the uptakes are a freshly dosed layer's, before any co-reactant. A star marks what is bound to the surface, and ·H a molecule or ligand that has taken up a hydrogen.", "rates": {"about": "Rates are by transition-state theory, from each named method's energies on r²SCAN+rVV10's structures, with a value for each temperature. The spread is the range of the methods' logarithms. rev-vdW-DF2 and optB88-vdW are close kin, so their agreement shows little. Gases are ideal, with their translation, rigid rotation, symmetry number and spin. Calculated vibrations are r²SCAN+rVV10's harmonic ones, of the whole molecule and of the surface's light atoms that it engages. A small imaginary one counts as real, and any under 50 cm⁻¹ is raised to that. Estimated vibrations come from a rule of ours, which turns a gas's rigid motions into soft vibrations and is fitted to calculated ones, so their prefactors are only typical ones. On 919 calculated states, most of them outside that fit, it misses the free energy's thermal part by 12% on average (about 13-fold in a rate at 280 °C), and by far more with bulky ligands, so it's shifted to match a like calculated state where there is one. For a bulky precursor that is bonded or reacting on an insulator's layer, that shift instead comes from fits of ours to how tightly its structure is held, made on about 4,000 calculated states. With each face left out in turn, they miss those states' thermal part by 5% on average (about threefold in a rate at 250 °C). They're less sure in the most crowded states, and at a top that is no saddle. On a conductor's layer the same fits are used, and are less sure, since they were made on insulators. They're corrected there by half of their mean miss on the clean face, for that precursor or else for others. Every site is taken to cover 0.2 nm², to match the calculated one, to ignore its neighbours and to trap each molecule that strikes it while it's empty. Desorption follows from that by detailed balance. “At once” marks a constant over kT/h, about 10¹³ s⁻¹, where this theory fails and no spread is given. A reaction's rate is how fast an unreacted site is converted for good, if that were its only reaction. A product can fall back until its by-product leaves, or until a further step uses it up, which is assumed to take a second. Only the time that a site spends unreacted is counted, so a rate can exceed that step's. A reaction with no barrier, whose product lies below the bound molecule, is taken straight from the gas, with no wait as that molecule, so its rate is an upper limit. A layer's group that leaves as a molecule counts as lost only once it's in the gas. An H atom that splits off an arriving molecule on a metal is assumed not to return. The rate includes the wait for a molecule, so it can't exceed the collisions, and methods that all reach that limit may still differ on the barrier. Tunnelling, other conformers and a weakly bound molecule's free gliding are left out, so the spread isn't the whole error. These are single steps on an ideal face, and not rates of growth.", "celsius": [150, 250, 350], "pressures_Pa": {"precursor": 10, "inhibitor": 100, "co-reactant": 100}}, "surfaces": {"Ru(0001)": {"is": "bare Ru(0001)", "work_function_eV": {"r²SCAN+rVV10": 5.15}}, "SiOCH": {"is": "methylated amorphous SiO₂ (a model of SiOCH), with 2.8 Si–CH₃ and 1.4 OH per nm²", "note": "This is one patch of 1.5 nm² of one glass, whose sites differ from each other and from other patches'. It has strained small rings, and hollows about 5 Å deep. Its methyls are all on top, where a real low-k film also has them inside, and often pores.", "slab's_band_edges_from_the_vacuum_eV": {"r²SCAN+rVV10": {"highest_filled": -7.73, "lowest_empty": -1.43}, "HSE06-D3(BJ)": {"highest_filled": -8.57, "lowest_empty": -1.24}}}}, "precursor_on_the_clean_surfaces": {"Ru(0001)": {"cell": "1.01 nm², 64 atoms before the gas, 3×3 k-points and 540 eV", "whole_molecule": {"held_by": "9 bonds between its C and the face's Ru, 3 bonds between its O and the face's Ru and 3 bonds between its Ru and the face's Ru", "shortest_distances_Å": {"its C to the face's Ru": 2.13, "its O to the face's Ru": 2.13, "its Ru to the face's Ru": 2.76}, "its_most_stretched_bond": "C–O, by 9%", "bader_charge_of_the_bound_molecule_e": -1.48, "binding_energy_eV": {"r²SCAN+rVV10": -4.14, "rev-vdW-DF2": -3.49, "optB88-vdW": -3.22, "spread": "0.92 eV (22%)"}, "vibrations": "calculated", "desorption": {"log10_prefactor_per_second_at_250_C": 20.8, "log10_rate_constant_per_second": {"r²SCAN+rVV10": [-28.4, -19.0, -12.6], "rev-vdW-DF2": [-20.7, -12.7, -7.4], "optB88-vdW": [-17.4, -10.1, -5.1], "spread": [11.0, 8.9, 7.5]}}}, "fastest_reaction_by_r²SCAN+rVV10_at_250_C": {"equation": "Ru(dmbd)(CO)₃ → Ru(dmbd)(CO)₂* + CO*", "doubts": ["Some of these results are doubtful; see the notes after them."], "sort": "scission of its Ru–CO bond", "bader_charge_of_the_gas's_atoms_at_its_end_e": -1.04, "reaction_energy_eV": {"r²SCAN+rVV10": -4.6, "rev-vdW-DF2": -3.95, "optB88-vdW": -3.8, "spread": "0.80 eV (17%)"}, "vibrations": "calculated", "notes_on_the_results": {"doubts": ["No barrier was found on the path to its product, so its rate is an upper limit.", "Its reaction energy is that of a lower form of the product, to which no way was calculated."]}}, "other_reactions": [{"equation": "Ru(dmbd)(CO)₃ → C₉H₉O₃Ru* + H*, by C–H scission", "doubts": ["Some of these results are doubtful; see the notes after them."], "r²SCAN+rVV10": {"reaction_energy_eV": -4.82}, "notes_on_the_results": {"doubts": ["In its product's settled form a further bond (Ru–C) is 43% longer than in the gas, and so has all but parted.", "Its reaction energy is that of a lower form of the product, to which no way was calculated."]}}]}, "SiOCH": {"cell": "1.45 nm², 109 atoms before the gas, 1×1 k-points and 540 eV", "whole_molecule": {"held_by": "1 hydrogen bond between its O and the face's H", "shortest_distances_Å": {"its O to the face's H": 2.14}, "bader_charge_of_the_bound_molecule_e": 0.0, "binding_energy_eV": {"r²SCAN+rVV10": -0.69, "rev-vdW-DF2": -0.59, "optB88-vdW": -0.89, "HSE06-D3(BJ)": -0.77, "ωB97M-V": -0.72, "spread": "0.30 eV (43%)"}, "vibrations": "calculated", "desorption": {"log10_rate_constant_per_second": {"r²SCAN+rVV10": [11.8, "at once", "at once"], "rev-vdW-DF2": [12.9, "at once", "at once"], "optB88-vdW": [9.3, 11.1, 12.3], "HSE06-D3(BJ)": [10.8, 12.3, "at once"], "ωB97M-V": [11.3, 12.7, "at once"], "spread": [3.6, null, null]}}}, "fastest_reaction_by_r²SCAN+rVV10_at_250_C": {"equation": "O–H* + Ru(dmbd)(CO)₃ → O–Ru(CO)₃(dmbd·H)*", "doubts": ["Some of these results are doubtful; see the notes after them."], "sort": "addition of the face's O–H to its dmbd ligand and its Ru", "lengths_at_its_top_Å": {"O–H, parting": 1.56, "H–C, forming": 1.22, "Ru–O, forming": 2.97}, "bader_charge_of_the_gas's_atoms_at_its_end_e": 0.7, "reaction_energy_eV": {"r²SCAN+rVV10": -0.7, "rev-vdW-DF2": -0.55, "optB88-vdW": -0.91, "HSE06-D3(BJ)": -0.66, "ωB97M-V": -0.73, "spread": "0.36 eV (51%)"}, "vibrations": "calculated", "log10_prefactor_per_second_at_250_C": 12.1, "notes_on_the_results": {"doubts": ["By r²SCAN+rVV10 at 250 °C its product mostly falls back, so its rate rests on the assumed further step, and would be higher if that is quicker.", "A path with a saddle 0.34 eV lower was passed over, for its poorer product or its other stages."]}}, "other_reactions": [{"equation": "Ru(dmbd)(CO)₃ → Ru(dmbd)(CO)₂* + CO", "r²SCAN+rVV10": {"reaction_energy_with_the_by_product_in_the_gas_eV": 1.06}}]}}, "inhibitor_on_the_clean_surfaces": {"Ru(0001)": {"cell": "1.01 nm², 64 atoms before the gas, 3×3 k-points and 540 eV", "whole_molecule": {"held_by": "2 bonds between its O and the face's Ru", "shortest_distances_Å": {"its O to the face's Ru": 2.26}, "bader_charge_of_the_bound_molecule_e": -0.05, "binding_energy_eV": {"r²SCAN+rVV10": -1.86, "rev-vdW-DF2": -1.43, "optB88-vdW": -1.58, "spread": "0.43 eV (23%)"}, "vibrations": "calculated", "desorption": {"log10_prefactor_per_second_at_250_C": 20.2, "log10_rate_constant_per_second": {"r²SCAN+rVV10": [-1.2, 2.9, 5.6], "rev-vdW-DF2": [3.9, 7.0, 9.1], "optB88-vdW": [2.1, 5.6, 7.9], "spread": [5.1, 4.1, 3.5]}}}, "fastest_reaction_by_r²SCAN+rVV10_at_250_C": {"equation": "Si(nPr)(OMe)₃ → C₆H₁₅O₃Si* + H*, by C–H scission", "doubts": ["Some of these results are doubtful; see the notes after them."], "sort": "scission of one of its C–H bonds", "lengths_at_its_top_Å": {"C–H, parting": 1.5}, "bader_charge_of_the_gas's_atoms_at_its_end_e": -0.64, "reaction_energy_eV": {"r²SCAN+rVV10": -2.33, "rev-vdW-DF2": -1.81, "optB88-vdW": -1.79, "spread": "0.54 eV (23%)"}, "vibrations": "calculated and estimated", "log10_prefactor_per_second_at_250_C": 11.0, "notes_on_the_results": {"doubts": ["By r²SCAN+rVV10 at 250 °C its H could return within a second, so its rate holds only if that H is carried off.", "Its reaction energy is that of a lower form of the product, to which no way was calculated."]}}, "other_reactions": [{"equation": "Si(nPr)(OMe)₃ → Si(nPr)(OMe)₂* + OMe*", "doubts": ["Some of these results are doubtful; see the notes after them."], "r²SCAN+rVV10": {"reaction_energy_eV": -2.34}, "notes_on_the_results": {"doubts": ["At 250 °C its product mostly falls back.", "Its reaction energy is that of a lower form of the product, to which no way was calculated."]}}]}, "SiOCH": {"cell": "1.45 nm², 109 atoms before the gas, 1×1 k-points and 540 eV", "whole_molecule": {"held_by": "1 hydrogen bond between its O and the face's H", "shortest_distances_Å": {"its O to the face's H": 1.65}, "bader_charge_of_the_bound_molecule_e": 0.04, "binding_energy_eV": {"r²SCAN+rVV10": -1.0, "rev-vdW-DF2": -0.93, "optB88-vdW": -1.26, "HSE06-D3(BJ)": -1.11, "ωB97M-V": -1.05, "spread": "0.33 eV (33%)"}, "vibrations": "calculated", "desorption": {"log10_prefactor_per_second_at_250_C": 19.6, "log10_rate_constant_per_second": {"r²SCAN+rVV10": [9.0, 11.0, 12.4], "rev-vdW-DF2": [9.8, 11.7, 12.9], "optB88-vdW": [5.8, 8.5, 10.3], "HSE06-D3(BJ)": [7.6, 9.9, 11.5], "ωB97M-V": [8.3, 10.5, 12.0], "spread": [4.0, 3.2, 2.6]}}}, "fastest_reaction_by_r²SCAN+rVV10_at_250_C": {"equation": "O–H* + Si(nPr)(OMe)₃ → O–Si(nPr)(OMe)₂* + MeOH", "doubts": ["Some of these results are doubtful; see the notes after them."], "sort": "exchange of its OMe with the face's O–H", "lengths_at_its_top_Å": {"O–H, parting": 1.46, "Si–O, parting": 1.82, "H–O, forming": 1.04, "Si–O, forming": 2.11}, "reaction_energy_with_the_by_product_in_the_gas_eV": {"r²SCAN+rVV10": -0.67, "rev-vdW-DF2": -0.62, "optB88-vdW": -0.88, "HSE06-D3(BJ)": -0.86, "ωB97M-V": -0.77, "spread": "0.26 eV (39%)"}, "desorption_barrier_of_the_by_product_eV": {"r²SCAN+rVV10": 0.34, "rev-vdW-DF2": 0.3, "optB88-vdW": 0.4, "HSE06-D3(BJ)": 0.33, "ωB97M-V": 0.34, "spread": "0.10 eV (29%)"}, "vibrations": "calculated", "log10_prefactor_per_second_at_250_C": 10.7, "notes_on_the_results": {"doubts": ["One of its bonds parts where no saddle was located, so its saddle is that of another stage."]}}}}, "inhibitor_layers": {"Ru(0001)": {"form": "a layer of SiC₆H₁₅O₃ from Si(nPr)(OMe)₃, held by C–Ru and O–Ru bonds (Si(nPr)(OMe)₃ → SiC₆H₁₅O₃* + ½ H₂)", "molecules_in_the_cell": 3, "molecules_per_nm2": 1.9, "height_Å": 6.3, "bonds_to_the_face": {"C–Ru": {"for_each_molecule": 1.0, "mean_Å": 2.18}, "O–Ru": {"for_each_molecule": 2.0, "mean_Å": 2.29}}, "share_of_the_face_hidden_from_above": 0.91, "widest_opening_from_above_Å": 1.5, "widest_opening_with_one_missing_Å": 5.5, "energy_of_adding_the_first_eV": {"r²SCAN+rVV10": -1.76, "rev-vdW-DF2": -1.34, "optB88-vdW": -1.39, "spread": "0.42 eV (24%)"}, "loss_by_heat": {"equation": "C₆H₁₅O₃Si* → C₆H₁₄O₃Si + H*", "doubts": ["Some of these results are doubtful; see the notes after them."], "note": "In r²SCAN+rVV10 its top is crossed far faster than this, and the rate is set by the escape of what leaves.", "reaction_energy_with_the_by_product_adsorbed_eV": {"r²SCAN+rVV10": -0.1, "rev-vdW-DF2": -0.06, "optB88-vdW": 0.03, "spread": "0.13 eV (130%)"}, "reaction_energy_with_the_by_product_in_the_gas_eV": {"r²SCAN+rVV10": 2.07, "rev-vdW-DF2": 1.68, "optB88-vdW": 1.92, "spread": "0.39 eV (19%)"}, "vibrations": "calculated", "log10_rate_per_molecule_per_second": {"r²SCAN+rVV10": [-3.8, 1.1, 4.4], "rev-vdW-DF2": [1.3, 5.2, 7.8], "optB88-vdW": [-0.5, 3.7, 6.5], "spread": [5.1, 4.1, 3.4]}, "notes_on_the_results": {"doubts": ["The layer is crowded, in that its weakest molecule gains 0.7 eV less than a lone one in r²SCAN+rVV10. Any one molecule's loss can relieve that, so a fast loss may only thin the layer.", "Its molecules also rest on the face by a fully bonded N, O or S. Scissions at that atom weren't searched, so the layer may go far sooner than this."]}}}, "SiOCH": {"form": "a layer of SiC₅H₁₃O₂ from Si(nPr)(OMe)₃, held by Si–O bonds, in place of some of the face's H (Si(nPr)(OMe)₃ + H* → SiC₅H₁₃O₂* + CH₄O)", "doubts": ["Some of these results are doubtful; see the notes after them."], "molecules_in_the_cell": 1, "molecules_per_nm2": 0.7, "height_Å": 3.7, "bonds_to_the_face": {"Si–O": {"for_each_molecule": 1.0, "mean_Å": 1.63}}, "share_of_the_face_hidden_from_above": 0.32, "widest_opening_from_above_Å": 8.2, "face's_protons_left_in_the_cell": {"O–H": 1}, "energy_of_adding_the_first_eV": {"r²SCAN+rVV10": -0.73, "rev-vdW-DF2": -0.69, "optB88-vdW": -0.93, "HSE06-D3(BJ)": -0.88, "ωB97M-V": -0.81, "spread": "0.24 eV (33%)"}, "notes_on_the_results": {"doubts": ["By r²SCAN+rVV10 this form wouldn't be taken up in 100 s at 100 Pa and then stay for a second, between 100 and 300 °C, so the layer may not form.", "The layer that we call full hides 32% of the face, not counting the face's own groups, and has an opening 8.2 Å wide. Molecules in another form might fill that."]}}}, "precursor_on_a_full_layer": {"Ru(0001)": {"note": "These take the layer as given, though r²SCAN+rVV10 doesn't show it to stay at 250 or 350 °C.", "cell": "1.57 nm², with 175 atoms in the slab and its layer, 2×2 k-points and a cutoff of 540 eV", "whole_molecule": {"held_by": "no bond or hydrogen bond, going by distances", "shortest_distances_Å": {"its O to an inhibitor's H": 2.42}, "height_of_its_Ru_above_the_undisturbed_layer's_highest_heavy_atom_Å": 1.6, "bader_charge_of_the_bound_molecule_e": -0.02, "binding_energy_eV": {"r²SCAN+rVV10": -0.56, "rev-vdW-DF2": -0.42, "optB88-vdW": -0.67, "spread": "0.25 eV (45%)"}, "vibrations": "estimated", "desorption": {"log10_rate_constant_per_second": {"r²SCAN+rVV10": ["at once", "at once", "at once"], "rev-vdW-DF2": ["at once", "at once", "at once"], "optB88-vdW": [11.8, "at once", "at once"]}}}, "fastest_reaction_by_r²SCAN+rVV10_at_250_C": {"equation": "Ru(dmbd)(CO)₃ → C₉H₉O₃Ru* + H*, by C–H scission", "doubts": ["Some of these results are doubtful; see the notes after them."], "sort": "scission of one of its C–H bonds", "lengths_at_its_top_Å": {"C–H, parting": 1.56}, "reaction_energy_eV": {"r²SCAN+rVV10": 0.13, "rev-vdW-DF2": 0.53, "optB88-vdW": 0.4, "spread": "0.40 eV (308%)"}, "vibrations": "estimated", "log10_prefactor_per_second_at_250_C": 11.6, "notes_on_the_results": {"doubts": ["By r²SCAN+rVV10 at 250 °C its H could return within a second, so its rate holds only if that H is carried off.", "Its saddle wasn't followed down to the reactants and the products.", "The search moved inhibitors by up to 2.3 Å across the face, and the energies include that. No barrier to those moves was calculated, so the layer may block more than this shows."]}}, "other_reactions": [{"equation": "[C₆H₁₅O₃Si]* + Ru(dmbd)(CO)₃ → [C₆H₁₅O₃Si]Ru(dmbd)(CO)₂* + CO, where the inhibitor's group is in square brackets", "r²SCAN+rVV10": {"reaction_energy_with_the_by_product_in_the_gas_eV": 1.22}}]}, "SiOCH": "It wasn't calculated, since this layer isn't shown to stay at any of these temperatures, by any of the methods."}, "precursor_on_a_layer_with_one_molecule_missing": {"Ru(0001)": {"note": "These take the layer as given, though r²SCAN+rVV10 doesn't show it to stay at 250 or 350 °C.", "cell": "1.57 nm², with 150 atoms in the slab and its layer, 2×2 k-points and a cutoff of 540 eV", "not_searched": ["No further reaction was searched, since in the learned potential the precursor reacts freely with the face itself."], "whole_molecule": "No adsorbed state in which it stays whole is given.", "other_reactions": [{"equation": "Ru(dmbd)(CO)₃ → its products* (Ru–C parted)", "doubts": ["Some of these results are doubtful; see the notes after them."], "notes_on_the_results": {"doubts": ["No barrier was found.", "That nothing hinders its way from the gas is the learned potential's finding alone."]}}], "notes_on_the_results": {"doubts": ["No sound bound state of the whole precursor was found, but a pose reacted as DFT relaxed it."]}}, "SiOCH": "It wasn't calculated, since this layer isn't shown to stay at any of these temperatures, by any of the methods."}, "comparison": {"about": "These are calculated steps on ideal slabs, and no forecast of whether or where a film grows, even where the methods agree. A rule that we built on such steps called 22 of 50 published cases of selective deposition rightly (44%), where always saying “no selectivity” gets 25. What follows comes from the same states as the rates above. The precursor's uptake is how often an empty site gains it for at least a second. Where the bound molecule stays that long, every collision is assumed to count, less any that a calculated saddle before that state turns back. Otherwise it's the collisions times the chance of its likeliest reaction that leaves its central atom there. It has a range where a product can fall back or carry that atom off, or where the whole molecule, if it ignored its neighbours, would fill most sites but leaves within a second, as the further step that uses that state up takes a second or no time. Where r²SCAN+rVV10 has a by-product leave within that second, its calculated exit is the further step, and gives no range. By our own criterion the inhibitor stays where a lone molecule takes the layer's form within 100 s at 100 Pa, and then can't return to the gas within a second. A form that loses an H to a metal, or an acidic one to a bare metallic nitride's N or a metal's adsorbed O (whose hop to the metal is assumed), stays instead unless it's over 0.2 eV uphill in free energy, with that H adsorbed or gone as H₂ at 0.1 Pa, and always where we lack the H's energy. The layer is then taken to be complete, unless heat removes one of its molecules, or takes one over the top of a scission on a metal (other than a β hydrogen's), within a second, which may only thin it, and the precursor then has no rate. Nor has it where a form that wouldn't last crosses such a top, or loses one of two fragments other than H, sooner than it returns to the gas. Otherwise, where no form stays the surface is taken to be clean, though a few molecules may still break there, and where only another form does, whose layer wasn't calculated, the precursor has no rate. A layer is full by our own cut-off on what a further molecule gains, and a missing molecule's site is as it was before the inhibitor came. Further bonds, cross-links and reactions of a molecule's leftover ligands are left out, and only a few sorts of loss were searched. A form that has given off a by-product is assumed not to return, though on a hydroxylated oxide it might, by taking a neighbouring OH's proton.", "the_inhibitor's_fate": {"Ru(0001)": {"note": "These leave out a possible way of decomposing, which wasn't searched.", "r²SCAN+rVV10": ["stays but loses a further H", "thins or decomposes", "thins or decomposes"], "rev-vdW-DF2": ["thins or decomposes", "thins or decomposes", "thins or decomposes"], "optB88-vdW": ["stays but loses a further H", "thins or decomposes", "thins or decomposes"]}, "SiOCH": {"r²SCAN+rVV10": ["reacts too slowly to stay", "reacts too slowly to stay", "reacts too slowly to stay"], "rev-vdW-DF2": ["reacts too slowly to stay", "reacts too slowly to stay", "reacts too slowly to stay"], "optB88-vdW": ["reacts too slowly to stay", "reacts too slowly to stay", "reacts too slowly to stay"], "HSE06-D3(BJ)": ["reacts too slowly to stay", "reacts too slowly to stay", "reacts too slowly to stay"], "ωB97M-V": ["reacts too slowly to stay", "reacts too slowly to stay", "reacts too slowly to stay"]}}, "log10_of_the_precursor's_uptake_on_Ru(0001)_over_that_on_SiOCH": {"without the inhibitor": {"r²SCAN+rVV10": [13.3, "12.0 to 13.6", "11.1 to 13.7"], "rev-vdW-DF2": [14.3, "12.6 to 15.0", "11.6 to 14.0"], "optB88-vdW": [10.5, "9.7 to 11.5", "9.2 to 11.7"], "spread": [3.8, 3.5, 2.4]}}, "at_250_C": {"the inhibitor": "By r²SCAN+rVV10, on Ru(0001) the inhibitor thins or decomposes, and on SiOCH it reacts too slowly to stay. On Ru(0001) heat removes a better-held molecule of the layer in about 10^-1 s (C₆H₁₅O₃Si* → C₆H₁₄O₃Si + H*, +2.1 eV), which may only thin it, as it's crowded. What that leaves can differ from the calculated gap.", "without the inhibitor": "By r²SCAN+rVV10, on Ru(0001) the precursor binds by 4.1 eV and stays, and is assumed to be taken up at every collision, which is an upper limit, as any barrier on its way in is left out. On SiOCH the precursor is taken up by reacting (O–H* + Ru(dmbd)(CO)₃ → O–Ru(CO)₃(dmbd·H)*), at about 10^-9 s⁻¹, or at about 10^-8 s⁻¹ if that product, which can fall back, is used up at once. On SiOCH that reaction may have an easier way than the one that is given, so the rate may be too low. Its calculated uptake is at least tenfold faster on Ru(0001) by all 3 methods."}}}